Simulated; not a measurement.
{"formula": "V4O7", "space_group": "P-1", "property": "quasiparticle band gap", "method": {"name": "G₀W₀ from r²SCAN, without phonons or spin–orbit coupling", "program": "VASP 6.6.1", "known_error": "In our tests on 16 magnetic insulators of 3d metals, G₀W₀ from r²SCAN missed the measured gap, mostly an optical one, by 0.35 eV on average and by 1.1 at worst, and was usually too narrow, but in one more, which r²SCAN leaves nearly without a gap, it was 2.3 eV too narrow."}, "notes": ["The remaining notes are on the crystal's structure and ground state.", "In our tests on oxides, the gap in r²SCAN with a U missed measured ones by 0.5 eV on average, and was about as often too wide as too narrow.", "r²SCAN+U can choose the wrong magnetic order, or give one to a crystal that really has none."], "caution": "The crystal's structure or ground state is in some doubt; see the notes after the results.", "structure": {"cell": {"a": 5.553, "b": 6.854, "c": 6.966, "alpha": 63.31, "beta": 71.54, "gamma": 76.48}, "sites": [["V", "2i", 0.193, 0.0972, 0.2565], ["V", "2i", 0.1868, 0.102, 0.7542], ["V", "2i", 0.2754, 0.632, 0.5925], ["V", "2i", 0.2776, 0.6259, 0.0894], ["O", "2i", 0.03, 0.1689, 0.0155], ["O", "2i", 0.0851, 0.4001, 0.2513], ["O", "2i", 0.1655, 0.7725, 0.3021], ["O", "2i", 0.201, 0.944, 0.5726], ["O", "2i", 0.3576, 0.3294, 0.593], ["O", "2i", 0.4041, 0.525, 0.8496], ["O", "2i", 0.4528, 0.8902, 0.8709]], "relaxed_in": "r²SCAN+U (U = 1 eV on V)", "starting_structure": "a measured one from the Crystallography Open Database"}, "values": {"band_gap_eV": null}, "ground_state": {"method": "r²SCAN+U", "program": "our DFT code", "energy_above_hull_meV_per_atom": 0, "band_gap_eV": 0.28, "magnetic_order": "ferromagnetic"}, "notes_on_the_results": {"notes": ["G₀W₀ gives no result, since VASP's run in r²SCAN ended with no gap, and so would screen the crystal as a metal.", "The remaining notes are on the crystal's structure and ground state.", "Learned potentials relaxed some other structures of this formula and put them higher, and DFT didn't calculate them, so one may still be lower."]}, "run_times": {"this_property": ["VASP, ground state for G₀W₀, unfinished (22 atoms, 4 k-points): 4.3 min on 16 vCPUs (Intel Xeon)."]}}